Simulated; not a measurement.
{"formula": "C12H12O3SeW", "space_group": "P-1", "property": "band gap", "method": {"name": "HSE06, without phonons or spin–orbit coupling, but for the values that name the coupling", "program": "dft", "known_error": ""}, "notes": ["HSE06's band edges were sought on its k-mesh, at points where the ground state's bands lie at or near their edges, and where its own levels pointed to a narrower gap. So a place that symmetry doesn't fix is usually taken from those bands, and is only rough.", "The change that spin–orbit coupling makes to the gap is from HSE06 made self-consistent with it.", "Coordinates of k are in the reciprocal axes of the conventional cell."], "values": {"band_gap_eV": 2.93, "gap_type": "indirect", "valence_top_at": "near k = (−0.17, 0.16, 0.36)", "conduction_bottom_at": "near k = (−0.46, 0.06, 0.06)", "least_direct_gap_eV": 2.96, "least_direct_gap_at": "zone-boundary point k = (0.5, 0, −0.5)", "band_gap_with_spin_orbit_eV": 2.92, "gap_type_with_spin_orbit": "indirect, but nearly direct", "least_direct_gap_with_spin_orbit_eV": 2.95}, "structure": {"cell": {"a": 7.589, "b": 7.6, "c": 12.071, "alpha": 96.86, "beta": 105.52, "gamma": 108.98}, "sites": [["W", "2i", 0.1205, 0.1297, 0.2712], ["H", "2i", -0.0056, 0.6613, 0.9238], ["H", "2i", 0.0969, 0.4201, 0.454], ["H", "2i", 0.1586, 0.3939, 0.7094], ["H", "2i", 0.2444, 0.879, 0.6597], ["H", "2i", 0.2521, 0.5531, 0.291], ["H", "2i", 0.2957, 0.9298, 0.8919], ["H", "2i", 0.2746, 0.2185, 0.5903], ["H", "2i", 0.3133, 0.5173, 0.8553], ["H", "2i", 0.3231, 0.7202, 0.134], ["H", "2i", 0.3548, 0.5134, 0.0717], ["H", "2i", 0.512, 0.2628, 0.9484], ["H", "2i", 0.503, 0.1744, 0.6538], ["C", "2i", 0.0139, 0.6797, 0.8399], ["C", "2i", 0.034, 0.3623, 0.36], ["C", "2i", 0.1163, 0.4333, 0.2734], ["C", "2i", 0.1461, 0.795, 0.7], ["C", "2i", 0.1308, 0.9497, 0.3762], ["C", "2i", 0.1745, 0.8198, 0.823], ["C", "2i", 0.2499, 0.38, 0.7917], ["C", "2i", 0.2824, 0.0998, 0.1721], ["C", "2i", 0.3931, 0.2558, 0.382], ["C", "2i", 0.3941, 0.2305, 0.6678], ["C", "2i", 0.4044, 0.3095, 0.7755], ["C", "2i", 0.4309, 0.6656, 0.1153], ["O", "2i", 0.1347, 0.8475, 0.4397], ["O", "2i", 0.3779, 0.0906, 0.113], ["O", "2i", 0.4461, 0.6731, 0.5553], ["Se", "2i", 0.0744, 0.2174, 0.8675]], "relaxed_in": "r²SCAN+rVV10", "starting_structure": "a measured one from the Crystallography Open Database"}, "ground_state": {"method": "r²SCAN+rVV10", "program": "dft", "energy_above_hull_meV_per_atom": 274, "band_gap_eV": 2.21, "band_gap_with_spin_orbit_eV": 2.21, "magnetic_order": "none"}, "run_times": {"this_property": ["HSE06 single point with band energies (58 atoms, 18 k-points, bands at 10 k-points): 65 s on 32 vCPUs (Intel Xeon).", "HSE06 single point with band energies (58 atoms, 8 k-points, bands at 3 k-points): 45 s on 16 vCPUs (Intel Xeon).", "HSE06+SOC single point with band energies (58 atoms, 8 k-points, bands at 3 k-points): 3.9 min on 32 vCPUs (Intel Xeon).", "Together these used 2.8 vCPU-hours."]}}